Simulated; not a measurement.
{"formula": "BiB3O6", "space_group": "Pca2_1", "property": "point defect", "of": {"defect": "O vacancy", "site": ["O", "4a", 0.2116, 0.3093, 0.5374]}, "method": {"name": "r²SCAN supercell at one k-point, searched from several starting structures in PBEsol, corrected for its size, and set against HSE06's band edges", "program": "VASP 6.6.1, with our DFT code for the band edges and the permittivity, and pydefect 0.10.1 for the correction", "known_error": "Seven anion vacancies' levels were 0.6 eV from measured ones on average; formation energies were 0.5 eV off for Schottky and Frenkel pairs, nearly all in halides, and a like calculation of neutral oxygen vacancies was 0.8 eV off."}, "notes": ["The remaining notes are on the crystal's structure and ground state.", "With spin–orbit coupling a gap in r²SCAN is usually too narrow, so it needn't be nearer the real one than the gap without."], "structure": {"cell": {"a": 18.464, "b": 4.461, "c": 4.288}, "sites": [["Bi", "4a", 0.1622, 0.1548, 0], ["B", "4a", 0.0016, 0.8245, 0.0808], ["B", "4a", 0.0723, 0.6717, 0.5529], ["B", "4a", 0.2128, 0.634, 0.5298], ["O", "4a", 0.0181, 0.8722, 0.7263], ["O", "4a", 0.0602, 0.3617, 0.628], ["O", "4a", 0.0679, 0.7365, 0.2231], ["O", "4a", 0.1458, 0.7572, 0.6621], ["O", "4a", 0.2116, 0.3093, 0.5374], ["O", "4a", 0.2244, 0.7466, 0.2114]], "relaxed_in": "r²SCAN", "starting_structure": "a calculated one from the Materials Project"}, "values": {"host_band_gap_eV": 5.37, "stable_charges": [2, 0, -1, -2], "transition_levels": [{"charges": "+2/0", "above_valence_band_eV": 3.54, "below_conduction_band_eV": 1.83}, {"charges": "0/-1", "above_valence_band_eV": 4.74, "below_conduction_band_eV": 0.64}, {"charges": "-1/-2", "above_valence_band_eV": 4.81, "below_conduction_band_eV": 0.56}], "formation_energy_with_fermi_level_at_valence_band_top_eV": {"+2": -4.55, "+1": -0.88, "0": 2.53, "-1": 7.27, "-2": 12.08}, "formation_energy_with_fermi_level_in_mid_gap_eV": 0.82, "growth_for_these_energies": {"favours_the_defect": "most", "chemical_potentials_from_elements_at_0_K_eV": {"O": -2.66}, "in_equilibrium_with": ["elemental Bi", "solid B₂O₃ from the Materials Project"]}, "opposite_growth": {"chemical_potentials_from_elements_at_0_K_eV": {"O": -1.1}, "in_equilibrium_with": ["O₂ gas at 1000 K and 1 bar"], "adds_to_formation_energy_eV": 1.56}, "unpaired_electrons": {"+2": 0, "0": 0, "-1": 1, "-2": 0}, "capture_of_a_carrier": {"charge_before": 0, "captures": "hole", "zero_phonon_line_eV": 3.41, "relaxation_energy_eV": 1.2, "mean_phonon_energy_meV": 66, "huang_rhys_factor": null, "classical_barrier_to_nonradiative_capture_eV": 1.02, "emission_peak_if_radiative_eV": 2.21, "emission_width_at_300_K_eV": 0.72}}, "ground_state": {"method": "r²SCAN", "program": "our DFT code", "energy_above_hull_meV_per_atom": 0, "magnetic_order": "none"}, "notes_on_the_results": {"notes": ["Charges from +2 to −2 were calculated, in a supercell of 160 atoms whose images lie 8.9 Å apart. There, at one mean-value k-point, away from Γ, VASP relaxed eleven defect structures with PBEsol, and then, with r²SCAN, the best at each charge that the defect held. A relaxation stops, often at its first step in the second functional, once it is predicted to gain under 4 meV more in the first or 8 meV in the second, and that gain is counted. One that runs out of steps may have up to 50 meV left. The size correction (after Kumagai and Oba) uses a static permittivity of 16 to 27 by axis. Of three sites it is on the one that is lowest at a charge of +2, by 0.68 and 1.00 eV in PBEsol. Its other charges were started only there, and on another site its levels may differ. Of the six sites that O has, only three were calculated.", "Aligned by the mean electrostatic potential, HSE06's valence-band top lies 0.68 eV below r²SCAN's, and its conduction-band bottom 0.25 eV above r²SCAN's, whose gap is 4.45 eV with the supercell's settings. These values leave out spin–orbit coupling, which narrows the ground state's gap by 1.05 eV. Unless it is said below, a deep level stays put while those edges move, so its depth changes by that edge's shift.", "The level (+2/0) takes more than one electron at once (negative U), and there the charge +1 lies 0.13 eV higher.", "At a charge of +2, its nearest B (at first 1.45 Å away) moves about 0.55 Å outwards. At a charge of 0, its nearest B (at first 1.45 Å away) moves about 0.2 Å outwards. At a charge of −1, with one unpaired electron and 42% of the atoms' spin on one Bi, its nearest B (at first 1.45 Å away) moves about 0.1 Å outwards. At a charge of −2, its nearest B (at first 1.45 Å away) moves about 0.15 Å outwards.", "At a charge of 0 the defect can capture a hole from the valence-band top, which frees 3.41 eV. The atoms then move, by 5.8 amu^½ Å in mass-weighted distance, and give 1.20 eV to phonons, so the emission peaks at 2.21 eV. Of that relaxation, 0.23 eV is the correction for the cell's size, mostly for the ions' polarisation beyond it. The motion and its forces are only those within the cell. By the forces that set off that motion, the phonons' mean energy is 66 meV, and so the Huang–Rhys factor is 18. That makes the band 0.66 eV wide at half its height in the cold, and 0.72 eV at 300 K. The two states' parabolas cross 1.0 eV up, which is the classical barrier to capture without light. Any error in HSE06's gap passes into these energies. This capture is at the level (+1/0), 3.41 eV above the valence-band top and 1.96 eV below the conduction-band bottom. That isn't among the levels above, since the state at a charge of +1 misses being stable by 0.13 eV where it comes nearest. In that state, with one unpaired electron and 60% of the atoms' spin on one Bi, its nearest B (at first 1.45 Å away) moves about 0.5 Å outwards. Stiff modes rule the phonons' mean energy, and far softer ones the atoms' motion, so that Huang–Rhys factor can't be trusted. The hole is taken from its band's edge, though by this method it first traps itself in this crystal, by 0.62 eV, which would lower the zero-phonon line by as much. In our tests in GaN, this method's emission peaks were 0.15 to 0.9 eV too low.", "O₂ is taken as no richer than at 1000 K and 1 bar, and all else is at 0 K. With the Fermi level less than 2.27 eV above the valence-band top its energy is below zero, so it would form until it had pushed the Fermi level back.", "By this method, the last electron at a charge of −1 and −2 is bound hardly more deeply, if at all, than one that traps itself in the perfect crystal, which gains 0.61 eV with its self-interaction avoided. So it may belong or pass to the host, and those charges may not be stable. The charge −1 is stable by only 0.04 eV, which is within this method's error, so it may not be stable at all. In such a compound of Bi, HSE06's gap may be too wide as well as too narrow, and the levels' depths err with it. The edges' error also passes into the formation energies of charged states, and of those with a shallow or localised carrier.", "The remaining notes are on the crystal's structure and ground state.", "Without spin–orbit coupling, a wide gap in r²SCAN of an oxide of Bi is typically within about 10% of the measured edge of absorption."]}, "run_times": {"this_property": ["Our DFT code, r²SCAN single point (40 atoms, 30 k-points): 19 s on 4 vCPUs (AMD EPYC).", "Our DFT code, HSE06 single point with band energies (40 atoms, 18 k-points, bands at 5 k-points): 3.0 min on 16 vCPUs (AMD EPYC).", "Our DFT code, r²SCAN single point with band energies (40 atoms, 50 k-points, bands at 4 k-points): 15 s on 16 vCPUs (AMD EPYC).", "Our DFT code, r²SCAN DFPT Γ-point phonons, permittivity and Born charges with their ground state (40 atoms, 30 k-points, further k-points of its own for the field's response): 2.3 min on 16 vCPUs (AMD EPYC).", "pydefect, finite-size charge corrections, 16 runs: 2 to 4 s each on 4 vCPUs, summing to 46 s.", "Its runs, timed or not, include those on the perfect crystal, and any on an element, but not those behind its hull of competing phases."]}}